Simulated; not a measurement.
{"formula": "Ba2HoOsO6", "space_group": "Fm-3m", "property": "band gap", "method": {"name": "HSE06, without phonons or spin–orbit coupling", "program": "our DFT code", "known_error": "In our one test on a magnet of a 4d or 5d metal HSE06's gap was about 2 eV wider than the measured one, and in 44 magnetic insulators of 3d metals it missed by 0.7 eV on average."}, "notes": ["Whether the gap is direct is judged in the zone of the magnetic cell, which is twice as large as the crystal's primitive cell and folds its bands.", "Real 4f levels can lie within the gap, and absorb light below it.", "Spin–orbit coupling, which is left out, may change this gap.", "The remaining notes are on the crystal's structure and ground state.", "Ho is calculated as trivalent, with its 4f electrons held in the core, so their moment and levels are left out. Its PAW file is pslibrary's, regenerated with an added f projector that was set by agreement with VASP.", "The ground state's values with spin–orbit coupling are our DFT code's without it, plus the changes that VASP finds in r²SCAN, since our DFT code can't add it with our PAW files that hold 4f electrons in the core.", "The magnetic orders were compared without spin–orbit coupling, which is strong on Os, and can change which is lowest.", "r²SCAN can choose the wrong magnetic order, or give one to a crystal that really has none."], "values": {"band_gap_eV": 1.88, "gap_type": "indirect", "least_direct_gap_eV": 2.15, "band_gap_with_spin_orbit_eV": null}, "structure": {"cell": {"a": 8.35}, "sites": [["Ba", "8c", 0.25, 0.25, 0.25], ["Ho", "4a", 0, 0, 0], ["Os", "4b", 0.5, 0.5, 0.5], ["O", "24e", 0.2646, 0, 0]], "relaxed_in": "r²SCAN", "starting_structure": "a calculated one from the Open Quantum Materials Database"}, "ground_state": {"method": "r²SCAN", "program": "our DFT code", "energy_above_hull_meV_per_atom": 0, "band_gap_eV": 0.71, "band_gap_with_spin_orbit_eV": 0.71, "magnetic_order_without_4f_moments": "antiferromagnetic"}, "notes_on_the_results": {"notes": ["HSE06 with spin–orbit coupling isn't set up here for magnets. The change that the coupling makes in VASP's r²SCAN would leave a gap of 1.88 eV, but what it does to this partly filled shell there needn't hold in HSE06."]}, "run_times": {"this_property": ["Our DFT code, HSE06 single point (20 atoms, 32 k-points, spin-polarised): 2.2 min on 16 vCPUs (Intel Xeon)."]}}